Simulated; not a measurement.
{"material": "amorphous Al₇₄Sr₂₆ oxide", "family": "amorphous high-κ oxides", "design": {"base": "Al", "second": "Sr", "second_percent": 26, "third": null, "third_percent": 0, "fourth": null, "fourth_percent": 0, "nitrogen": 0}, "nominal_atomic_percent": {"Al": 31.22, "O": 57.81, "Sr": 10.97}, "method": "One cell of this glass, which learned potentials quenched from the melt and DFT then relaxed. One cell's values scatter about the glass's. Springs kept the hot anions from pairing. So fast a quench leaves more disorder than a real glass has, and the composition may really crystallise or unmix. VASP then calculated the cells in r²SCAN+rVV10 at one k-point, without spin. A cell counts as relaxed if no force is over 0.15 eV/Å. A learned potential proposes how the ions follow a strain or a field, and directions in which it slides are pinned. That can leave one cell's modulus a fifth too high. The moduli are Voigt's averages, an upper bound. Neighbours are counted within 1.32 times the cation's usual distance to its three nearest anions, and their means are over the cations. The mean bond length averages each kind of bond's median. The formation energy is from the elements' crystals and molecules, whose runs had their own cutoff and k-meshes, with no correction. The electrons' responses are plain r²SCAN's. The spectrum is of independent electrons on a finer mesh, with the empty bands raised by HSE06's shift. Tauc's line is fitted where α is 30,000 to 200,000 per cm, and no gap is given where it ends well below the cells' lowest transitions. The index is at 633 nm, from ε∞ in a finite field, with that spectrum's dispersion.", "check_against_measurements": {"summary": "Against measurements on dense films and bulk glasses of oxides and oxynitrides, this method's mean error, and its root-mean-square error in a change, were: density 1% low and 5% (45 cases); Young's modulus 18% low and 21% (29 cases); index 1% high and 3% (34 cases); dielectric constant κ 3% low and 37% (76 cases); Tauc gap 13% low and 23% (31 cases, and 1 with no value). Over amorphous materials of all sorts, they were 1% high and 2% for 50 bond lengths, and 1% high and 13% for 53 coordination numbers. No formation energy or thermal conductivity was compared.", "properties": {"density": {"bar": "met", "least_change_taken_as_resolved": "12%"}, "Young's modulus": {"bar": "missed, with an error in a change of 21% (23% among films), against a bar of 11% and 64% for predicting no change", "least_change_taken_as_resolved": "26%"}, "refractive index": {"bar": "missed, with an error in a change of 4.1% among films, against a bar of 3.5% and 19% for predicting no change", "least_change_taken_as_resolved": "7%"}, "dielectric constant κ": {"bar": "missed, with an error in a change of 37% (45% among films), against a bar of 15% and 90% for predicting no change", "least_change_taken_as_resolved": "57%"}, "Tauc gap": {"bar": "missed, with an error in a change of 23%, against a bar of 9% and 39% for predicting no change", "least_change_taken_as_resolved": "26%"}, "mean bond length": {"bar": "missed, with an error in a change of 2.7% among films, against a bar of 2% and 22% for predicting no change", "least_change_taken_as_resolved": "4%"}, "mean coordination number": {"bar": "missed, with an error in a change of 13% (15% among films), against a bar of 10% and 69% for predicting no change", "least_change_taken_as_resolved": "17%"}}}, "atoms_in_the_cell": {"Al": 30, "O": 56, "Sr": 11}, "density_g_per_cm3": 3.483, "youngs_modulus_gpa": 99.88, "mean_coordination": 4.976, "mean_bond_length_angstrom": 2.111, "formation_energy_ev_per_atom": -3.275, "static_dielectric_constant": 10.396, "refractive_index": 1.677, "tauc_gap_ev": 5.304, "bulk_modulus_gpa": 77.14, "shear_modulus_gpa": 38.888, "electronic_dielectric_constant": 2.765, "hse06_gap_between_levels_at_gamma_ev": 4.966, "failures": [], "structure_from_the_learned_potential": {"cubic_cell_side_angstrom": 10.871, "positions_angstrom": {"Al": [[9.876, 7.777, 4.164], [4.402, 10.429, 8.109], [6.579, 3.261, 3.307], [9.785, 9.793, 6.142], [5.577, 10.145, 5.413], [7.036, 3.66, 9.663], [1.329, 0.106, 7.718], [9.032, 3.867, 1.02], [10.395, 10.292, 2.565], [9.025, 1.433, 4.24], [3.745, 7.664, 8.898], [4.425, 2.074, 9.895], [1.159, 1.785, 3.401], [9.157, 6.198, 9.758], [4.004, 7.447, 5.865], [3.483, 1.453, 5.974], [2.128, 6.814, 3.472], [10.123, 2.053, 6.899], [8.161, 1.222, 0.327], [7.207, 10.455, 2.787], [7.172, 7.473, 2.51], [5.082, 0.971, 1.82], [9.687, 10.766, 8.997], [8.365, 4.723, 7.04], [6.327, 6.009, 4.898], [1.205, 4.487, 1.625], [8.97, 8.927, 0.511], [4.697, 8.443, 3.043], [1.464, 5.546, 9.695], [2.116, 3.143, 7.795]], "O": [[1.772, 2.998, 2.351], [3.159, 6.367, 4.799], [9.391, 8.058, 5.837], [3.004, 0.12, 7.137], [0.615, 10.632, 9.315], [0.98, 1.853, 7.245], [2.384, 5.579, 2.294], [0.629, 9.808, 6.624], [10.444, 9.468, 4.097], [1.008, 0.318, 2.408], [3.369, 3.125, 6.524], [7.064, 10.177, 4.516], [5.129, 2.382, 2.823], [5.553, 7.465, 1.597], [7.842, 5.585, 5.615], [10.493, 9.095, 1.285], [1.721, 4.83, 8.086], [8.346, 4.698, 10.412], [9.556, 2.219, 0.682], [9.638, 3.661, 6.502], [0.521, 6.874, 4.201], [8.365, 7.66, 10.374], [5.28, 6.936, 9.268], [3.812, 9.36, 9.408], [7.278, 2.005, 9.96], [6.833, 0.74, 1.43], [7.675, 2.479, 4.434], [3.035, 7.628, 7.302], [2.407, 1.385, 4.586], [1.7, 4.297, 10.849], [9.446, 1.5, 8.395], [5.734, 4.659, 4.007], [10.374, 4.731, 1.725], [7.693, 9.029, 1.774], [4.007, 1.174, 0.482], [5.077, 0.929, 5.631], [5.678, 9.651, 7.143], [8.91, 0.329, 2.839], [0.011, 6.485, 9.776], [5.252, 3.722, 10.017], [5.178, 10.132, 2.517], [6.14, 7.494, 3.931], [10.521, 2.321, 4.042], [8.751, 10.493, 10.519], [5.157, 0.956, 8.762], [8.931, 6.042, 8.037], [7.696, 3.94, 2.136], [8.964, 9.754, 7.775], [5.439, 6.562, 6.309], [7.045, 3.917, 7.904], [9.425, 0.712, 5.825], [8.722, 6.961, 3.119], [2.901, 8.249, 2.697], [2.839, 2.403, 9.186], [2.662, 6.836, 10.031], [4.299, 8.96, 4.882]], "Sr": [[3.484, 3.886, 4.008], [7.099, 1.329, 7.346], [4.73, 4.842, 7.804], [6.017, 8.982, 10.633], [1.262, 1.817, 0.121], [9.456, 4.588, 4.021], [7.422, 7.839, 7.342], [1.809, 8.917, 0.286], [0.459, 6.971, 7.08], [4.364, 5.574, 0.578], [1.999, 9.855, 4.537]]}}, "structure_relaxed_by_dft": {"cubic_cell_side_angstrom": 10.836, "positions_angstrom": {"Al": [[9.782, 7.753, 4.15], [4.365, 10.371, 8.09], [6.562, 3.266, 3.299], [9.712, 9.754, 6.123], [5.564, 10.089, 5.411], [7.053, 3.659, 9.633], [1.316, 0.084, 7.686], [9.037, 3.848, 1.011], [10.348, 10.268, 2.554], [8.994, 1.446, 4.228], [3.776, 7.622, 8.866], [4.447, 2.063, 9.869], [1.169, 1.787, 3.394], [9.197, 6.191, 9.746], [3.978, 7.427, 5.844], [3.491, 1.443, 5.948], [2.078, 6.795, 3.433], [10.109, 2.06, 6.861], [8.144, 1.229, 0.361], [7.17, 10.431, 2.799], [7.102, 7.471, 2.475], [5.047, 0.985, 1.846], [9.633, 10.754, 8.977], [8.381, 4.717, 7.022], [6.33, 6.024, 4.876], [1.203, 4.461, 1.593], [8.909, 8.9, 0.503], [4.639, 8.435, 3.028], [1.477, 5.493, 9.645], [2.116, 3.122, 7.755]], "O": [[1.786, 3.002, 2.352], [3.09, 6.37, 4.784], [9.319, 8.023, 5.828], [2.992, 0.11, 7.111], [0.594, 10.583, 9.284], [0.993, 1.827, 7.209], [2.371, 5.582, 2.238], [0.6, 9.756, 6.601], [10.367, 9.437, 4.086], [1.0, 0.316, 2.424], [3.376, 3.119, 6.489], [7.061, 10.131, 4.525], [5.104, 2.395, 2.842], [5.495, 7.499, 1.564], [7.832, 5.582, 5.612], [10.427, 9.061, 1.289], [1.677, 4.799, 8.028], [8.372, 4.688, 10.373], [9.568, 2.2, 0.684], [9.659, 3.676, 6.46], [0.464, 6.829, 4.174], [8.345, 7.63, 10.324], [5.351, 6.974, 9.206], [3.741, 9.314, 9.391], [7.284, 2.006, 9.94], [6.792, 0.741, 1.43], [7.648, 2.494, 4.441], [3.018, 7.584, 7.29], [2.418, 1.379, 4.566], [1.625, 4.211, 10.775], [9.436, 1.524, 8.363], [5.739, 4.692, 3.954], [10.346, 4.743, 1.729], [7.644, 9.019, 1.763], [3.986, 1.203, 0.502], [5.091, 0.915, 5.652], [5.629, 9.571, 7.135], [8.867, 0.35, 2.824], [0.087, 6.537, 9.817], [5.269, 3.711, 9.982], [5.157, 10.119, 2.538], [6.077, 7.491, 3.9], [10.494, 2.326, 4.03], [8.698, 10.468, 10.491], [5.173, 0.88, 8.793], [9.006, 6.011, 8.023], [7.677, 3.879, 2.095], [8.876, 9.764, 7.752], [5.41, 6.536, 6.277], [7.053, 3.921, 7.878], [9.396, 0.719, 5.805], [8.636, 6.933, 3.101], [2.846, 8.24, 2.684], [2.878, 2.394, 9.128], [2.756, 6.691, 9.975], [4.26, 8.939, 4.869]], "Sr": [[3.481, 3.907, 4.008], [7.091, 1.306, 7.326], [4.726, 4.829, 7.793], [5.934, 9.127, 10.627], [1.332, 1.736, 0.133], [9.431, 4.591, 4.003], [7.382, 7.784, 7.441], [1.683, 8.684, 0.201], [0.476, 6.875, 6.951], [4.426, 5.548, 0.605], [1.963, 9.819, 4.521]]}}, "run_times": ["melt and quench on the learned potential PET-MAD-S 1.6 (with VASP's single points, to correct its pressure), 6 runs (97 to 102 atoms): 4,958 to 7,842 s each on 4 vCPUs (AMD EPYC, Intel Xeon).", "r²SCAN+rVV10 relaxation in VASP, 6 runs (97 to 102 atoms): 307 to 474 s each on 16 vCPUs (AMD EPYC).", "r²SCAN response to a field in VASP, 4 runs (97 to 102 atoms): 677 to 1,333 s each on 16 vCPUs (AMD EPYC, Intel Xeon).", "r²SCAN+rVV10 force constants in VASP, 4 runs (97 to 102 atoms): 432 to 881 s each on 16 vCPUs (AMD EPYC, Intel Xeon).", "r²SCAN+rVV10 elastic constants in VASP, 6 runs (97 to 102 atoms): 624 to 979 s each on 16 vCPUs (AMD EPYC, Intel Xeon).", "HSE06 levels in VASP, 4 runs (97 to 102 atoms): 143 to 194 s each on 16 vCPUs (AMD EPYC).", "r²SCAN optical spectrum in VASP, 4 runs (97 to 102 atoms): 350 to 749 s each on 16 vCPUs (AMD EPYC, Intel Xeon)."]}